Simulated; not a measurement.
{"formula": "Co2TeO3", "space_group": "C2/c", "property": "phonon spectrum", "method": {"name": "harmonic phonons by finite displacements in r²SCAN+U", "program": "The DFT code for the forces and phonopy 4.13 for the interpolation, with our own scripts for the force constants and sums", "known_error": "In our tests of r²SCAN on magnetic insulators, mostly with a U, the highest optical frequency at Γ, without any longitudinal shift, was typically 1% from the measured one and at worst 35% (17 crystals), and the entropy, which lacks the spins' part, up to 22% too low (4)."}, "notes": ["The force constants are from frozen waves at 6 distinct wavevectors, on a superlattice that is at least 11 Å across.", "The LO–TO splitting is from Born charges and ε∞ found by perturbation theory with PBEsol+U, on the crystal as relaxed in PBEsol+U, with a U of 3.32 eV on Co, so the longitudinal modes and the highest frequency are less sure than the rest.", "The optical frequencies at Γ are without the shift of the longitudinal modes.", "The sums over the modes are given whether or not the crystal survives to each temperature, and leave out anharmonicity, thermal expansion and the spins' part.", "An instability between the calculated wavevectors could be missed, as could a weak one to a uniform strain.", "The Debye temperature is that of a Debye spectrum with the same mean frequency, and can lie far from the usual one, which rests on the sound waves.", "Wavevectors q are in the reciprocal axes of the conventional cell.", "The values leave out spin–orbit coupling.", "The remaining notes are on the crystal's structure and ground state.", "In our tests on oxides, the gap in r²SCAN with a U missed measured ones by 0.5 eV on average, and was about as often too wide as too narrow.", "r²SCAN+U can choose the wrong magnetic order, or give one to a crystal that really has none."], "caution": "Some of these results are doubtful; see the notes after them.", "structure": {"cell": {"a": 10.802, "b": 5.544, "c": 6.579, "beta": 121.24}, "sites": [["Co", "8f", 0.1817, 0.1299, 0.2776], ["Te", "4e", 0, 0.5805, 0.25], ["O", "4e", 0, 0.2216, 0.25], ["O", "8f", 0.2251, 0.4896, 0.3792]], "relaxed_in": "r²SCAN+U (U = 2.3 eV on Co)", "starting_structure": "a calculated one from the Alexandria database"}, "values": {"has_imaginary_modes": false, "highest_frequency_cm-1": 657, "optical_frequencies_at_gamma_cm-1": [79, 89, 102, 104, 107, 124, 132, 143, 167, 171, 173, 183, 211, 244, 272, 281, 284, 310, 337, 347, 347, 351, 384, 416, 417, 504, 511, 519, 540, 557, 577, 626, 634], "highest_longitudinal_frequency_at_gamma_cm-1": 640, "frequencies_at_zone_boundary_cm-1": {"q = (0, 0, 1/2)": [28, 28, 68, 68, 94, 94, 106, 106, 142, 142, 145, 145, 165, 165, 224, 224, 258, 258, 278, 278, 318, 318, 352, 352, 382, 382, 421, 421, 513, 513, 533, 533, 567, 567, 633, 633], "q = (1/2, 1/2, 1/2)": [36, 67, 78, 91, 92, 101, 101, 120, 122, 149, 152, 157, 170, 180, 197, 202, 230, 246, 284, 290, 316, 320, 339, 361, 372, 384, 419, 425, 510, 522, 527, 537, 563, 573, 637, 650], "q = (1, 0, 0)": [42, 57, 62, 70, 94, 101, 107, 120, 136, 156, 157, 165, 173, 184, 187, 206, 220, 228, 276, 284, 293, 335, 360, 362, 367, 391, 427, 442, 503, 530, 534, 539, 576, 577, 638, 654], "q = (1/2, 1/2, 0)": [42, 63, 64, 82, 101, 101, 106, 106, 129, 135, 147, 160, 169, 172, 180, 228, 239, 253, 274, 300, 316, 322, 345, 349, 369, 387, 421, 429, 504, 509, 539, 539, 564, 578, 633, 651], "q = (1, 0, 1/2)": [68, 68, 78, 78, 93, 93, 115, 115, 148, 148, 171, 171, 175, 175, 204, 204, 230, 230, 273, 273, 306, 306, 360, 360, 372, 372, 433, 433, 519, 519, 541, 541, 570, 570, 651, 651]}, "dispersion_cm-1": {"(ζ, 0, 0)": {"ζ = 0": [0, 0, 0, 79, 89, 104, 104, 107, 131, 132, 143, 171, 173, 183, 185, 211, 244, 272, 281, 284, 319, 337, 347, 347, 384, 416, 417, 439, 511, 519, 540, 542, 557, 577, 631, 634], "ζ = 1/2*": [29, 30, 75, 76, 95, 101, 107, 115, 122, 135, 151, 167, 169, 179, 193, 211, 231, 253, 276, 296, 302, 324, 352, 365, 369, 397, 422, 449, 508, 516, 539, 546, 563, 577, 638, 644], "ζ = 1": [42, 57, 62, 70, 94, 101, 107, 120, 136, 156, 157, 165, 173, 184, 187, 206, 220, 228, 276, 284, 293, 335, 360, 362, 367, 391, 427, 442, 503, 530, 534, 539, 576, 577, 638, 654]}, "(0, ζ, 0)": {"ζ = 0": [0, 0, 0, 79, 89, 102, 104, 107, 124, 132, 143, 167, 171, 173, 188, 211, 243, 272, 281, 284, 310, 337, 347, 351, 361, 384, 416, 424, 504, 519, 540, 550, 559, 577, 626, 634], "ζ = 1/2*": [28, 70, 81, 88, 92, 96, 99, 114, 123, 136, 140, 156, 164, 172, 193, 220, 230, 270, 273, 287, 319, 323, 343, 368, 372, 379, 419, 424, 499, 514, 532, 543, 564, 582, 630, 650], "ζ = 1": [42, 57, 62, 70, 94, 101, 107, 120, 136, 156, 157, 165, 173, 184, 187, 206, 220, 228, 276, 284, 293, 335, 360, 362, 367, 391, 427, 442, 503, 530, 534, 539, 576, 577, 638, 654]}, "(0, 0, ζ)": {"ζ = 0": [0, 0, 0, 79, 89, 104, 107, 107, 129, 132, 143, 171, 173, 183, 193, 211, 250, 272, 281, 284, 311, 337, 347, 347, 384, 385, 416, 417, 511, 519, 520, 540, 557, 577, 627, 634], "ζ = 1/4*": [13, 21, 48, 76, 88, 101, 106, 107, 132, 134, 144, 163, 168, 175, 208, 219, 251, 273, 274, 283, 312, 329, 348, 353, 381, 384, 419, 420, 512, 515, 526, 539, 560, 574, 629, 634], "ζ = 1/2": [28, 28, 68, 68, 94, 94, 106, 106, 142, 142, 145, 145, 165, 165, 224, 224, 258, 258, 278, 278, 318, 318, 352, 352, 382, 382, 421, 421, 513, 513, 533, 533, 567, 567, 633, 633]}}, "density_of_states": {"bin_width_cm-1": 40, "percent_of_modes": [2, 7, 13, 10, 10, 6, 6, 6, 7, 7, 5, 0, 5, 6, 5, 3, 3]}, "mean_frequency_cm-1": 292, "mean_frequency_by_element_cm-1": {"Co": 191, "Te": 133, "O": 412}, "debye_temperature_of_the_mean_frequency_K": 560, "widest_gap_cm-1": 43, "branch_groups": [{"branches": 28, "range_cm-1": [0, 457], "kinetic_energy_percent": {"Co": 41, "O": 38, "Te": 21}}, {"branches": 6, "range_cm-1": [499, 582], "kinetic_energy_percent": {"O": 91}}, {"branches": 2, "range_cm-1": [625, 657], "kinetic_energy_percent": {"O": 94}}], "zero_point_energy_meV_per_atom": 54.3, "vibrational_free_energy_meV_per_atom": {"50 K": 54, "100 K": 51, "200 K": 38, "298 K": 16, "600 K": -88, "1000 K": -284}, "vibrational_entropy_J_per_K_mol_atoms": {"50 K": 2.7, "100 K": 7.8, "200 K": 17.3, "298 K": 24.9, "600 K": 40.5, "1000 K": 52.8}, "isochoric_heat_capacity_J_per_K_mol_atoms": {"50 K": 4.8, "100 K": 10.3, "200 K": 17.2, "298 K": 20.5, "600 K": 23.6, "1000 K": 24.4}, "isochoric_specific_heat_at_298_K_J_per_g_K": 0.419, "mean_on_site_force_constant_N_per_m": {"Co": 173, "Te": 199, "O": 183}, "rms_displacement_along_one_axis_at_298_K_Å": null, "rms_displacement_along_one_axis_at_0_K_Å": null, "rms_displacement_by_axis_at_298_K_Å": null}, "ground_state": {"method": "r²SCAN+U", "program": "dft", "energy_above_hull_meV_per_atom": 250, "magnetic_order": "antiferromagnetic"}, "notes_on_the_results": {"notes": ["No mode is imaginary at the wavevectors that were calculated. Between them the interpolation dips to 6i cm⁻¹ in a few modes, which is probably its own error.", "The zone's boundary is listed only where a wave doubles the cell. The softest mode there has 55% of its kinetic energy on Te, 31% on Co and 13% on O. Te moves furthest.", "The displacements are unsettled and may be far off, and the sums at 50 to 200 K are less sure than the rest, since they rest on the longest waves, which the interpolation makes too soft.", "The forces are those of its calculated antiferromagnetic order at 0 K.", "The dispersion's lines are in the reciprocal axes of the conventional cell, and run from Γ up to the wave that doubles the primitive cell. A point with * is interpolated, which is least sure for the lowest branches, and can make a real mode imaginary. At ζ = 0 the longitudinal modes have their shift for that direction. Here the interpolation may well make the lowest modes too soft."]}, "run_times": {"this_property": ["r²SCAN+U single point, 85 runs (spin-polarised): from 34 s (24 atoms, 192 k-points) to 4.3 min (48 atoms, 96 k-points) on 16 vCPUs (AMD EPYC), summing to 3.5 h.", "PBEsol+U single point, 4 runs (24 atoms, spin-polarised): from 7 s (18 k-points, light settings) to 16 s (24 k-points) on 4 vCPUs (AMD EPYC), summing to 44 s.", "PBEsol+U single point, 2 runs (24 atoms, spin-polarised): 18 s (120 k-points) and 21 s (128 k-points) on 16 vCPUs (AMD EPYC).", "PBEsol+U search for the lowest filling of the orbitals, 2 runs (24 atoms, 8 k-points, spin-polarised, light settings): 14 to 41 s each on 4 vCPUs (AMD EPYC).", "PBEsol+U relaxation (24 atoms, 60 k-points, spin-polarised, 10 steps): 29 s on 16 vCPUs (AMD EPYC).", "PBEsol+U single point with band energies, 3 runs (24 atoms, 120 k-points, spin-polarised): from 23 s (bands at 43 k-points) to 56 s (bands at 146 k-points) on 16 vCPUs (AMD EPYC), summing to 1.8 min.", "PBEsol+U DFPT permittivity and Born charges with their ground state (24 atoms, 72 k-points, further k-points of its own for the field's response, spin-polarised): 4.9 min on 16 vCPUs (AMD EPYC).", "phonopy, phonon spectrum and thermal properties from given force constants (12 atoms): 18 s on 4 vCPUs (Intel Xeon).", "phonopy, phonon density of states from given force constants (12 atoms): 7 s on 4 vCPUs (Intel Xeon).", "phonopy, phonon dispersion from given force constants (12 atoms): 2 s on 4 vCPUs (AMD EPYC).", "Together these used 58 vCPU-hours."]}}